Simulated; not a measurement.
{"property": "core-level binding energies and their shifts (XPS)", "surface": "hydroxylated monoclinic HfO₂(-111), with 2.3 terminal OH and 2.3 bridging OH per nm²", "species": "SiMeCl3 (trichloro(methyl)silane), adsorbed whole. 2 of its Cl are each bonded to 1 Hf of the surface; its Si is bonded to 1 O of the surface. It accepts 1 hydrogen bond.", "structure_from": "r²SCAN+rVV10 in our DFT code relaxed it, after a search with a learned potential. It's the lowest structure found in which the adsorbate stays whole, but the search also met a lower product of a reaction. In that functional it lies at -1.34 eV from the clean slab and the free adsorbate.", "series": ["Core levels after adsorption of the methylchlorosilanes on hydroxylated monoclinic HfO₂(-111), with 2.3 terminal OH and 2.3 bridging OH per nm², changing the number of Cl", "Core levels after adsorption of SiMeCl3 on hydroxylated crystalline oxides, changing the oxide", "Core levels after adsorption of SiMeCl3 on the metals, nitrides and oxides that meet in selective deposition, changing the surface", "Core levels after adsorption of SiMeCl3 on monoclinic HfO₂(-111), changing how the surface is ended"], "slab": "The slab was cut from the bulk crystal, with 3 trilayers, of which the lowest is held. Water was split on it, at places that were sought with the learned potential PET-MAD and ranked in r²SCAN+rVV10. Its back has the same ending, which is held too. Here its cell has 15 H, 78 O, 36 Hf, Si, C and 3 Cl in all, on 1.31 nm², which makes 0.76 of the added species per nm². A terminal OH can lean over to bridge two Hf at almost no change of energy, so an adsorbate can move it. On the like face of ZrO₂ every OH is bridging.", "definition": "A binding energy is the energy that takes one electron out of that atom's core shell, with the other electrons relaxed and the nuclei held, as in the main line of an X-ray photoelectron spectrum (XPS). It counts from the clean face's vacuum level, with the substrate's own lines held where they are on the clean face, as spectra are aligned in practice. A measured spectrum counts from the sample's Fermi level, and so lies several eV lower, so it's the distances between the lines here, the substrate's included, that compare with one. A shift is this line less the other, so that a positive one is a higher binding energy. Its initial-state part is the change in the depth of the shell's Kohn–Sham level without a hole, and its final-state part is the rest, which is negative where the hole is better screened. Satellites, multiplets and vibrations are left out.", "method": "Plane-wave PAW DFT in VASP 6.6.1, in r²SCAN, HSE06 and PBEsol, all on that one structure, with a cutoff of 450 eV, real-space projectors, Gaussian smearing of 0.05 eV, the Γ point, and the Coulomb kernel cut off across the vacuum. The PAW files are H, O, Hf_sv_GW, Si_GW, C and Cl_GW. Each energy is the difference of two self-consistent total energies, with and without the hole (ΔSCF). The hole is spherical and has no spin, and the rest of the core is frozen. The runs have no spin. The electron leaves the slab. Our own classical correction turns the thin slab, with a hole in every cell, into a thick solid with one hole. It treats the hole as a charge in a layered dielectric (after Komsa and Pasquarello, Phys. Rev. Lett. 110, 095505, 2013), whose permittivity is the slab's own answer to a field in r²SCAN. With a hole the bands' fillings are held, with few or no empty bands, so VASP's warnings of too few bands and of their order are expected. The energy is minimised until a step gains under 3 meV, or for at most 16 steps (twice, if those still gain over 30), in PBEsol from the ground state's orbitals, and then in each other functional from the last one's. That aims at the state which grows out of the ground state, though where the hole pulls an empty level down, electrons can drift into it. Charges are Bader's, from critic2, and count the hole's own. They're only a rough guide to a shift, since a hole makes its atom's basin swell, and the border between two atoms of one element moves easily. So a species' gain of Bader electrons overstates what the hole draws from the slab, most of all where its atom is bonded to the surface. A bond here is a distance within about 0.4 Å of the sum of two covalent radii.", "scale": "The calculation gives only differences, so each functional is made to match one measured line of each element, which no shift depends on: Si 2p3/2 at 107.1 eV in SiH4 gas (our estimate from the 107.3 eV that Ozaki et al., 2016 give for Si 2p, which we take for the doublet's centre); Cl 2p3/2 at 207.39 eV in HCl gas (as given by Beach, 1985); C 1s at 290.84 eV in CH4 gas (as given by Wang and Chong, 2025); Hf 4f7/2 at 14.2 eV from the Fermi level in hafnium (as given by the X-Ray Data Booklet), with HSE06 made to match r²SCAN on HfCl4 gas instead; O 1s at 539.9 eV in H2O gas (as given by Ozaki et al., 2016). ", "known_errors": "Our lab check was on OH, water and small molecules on oxides, half of them on TiO₂. r²SCAN missed 14 measured shifts between two lines of one element in one sample by 0.30 eV on average, or 11% of their mean size (HSE06 by 0.31 eV and PBEsol by 0.29 eV), and by 1.1 at most, and had the right sign in 14 of the 14 of 0.2 eV or more. It missed 4 distances between lines of unlike elements by 0.34 eV on average, or 0.16% (HSE06 by 0.26 eV and PBEsol by 0.53 eV), and by 0.5 at most. That met our own marks. It had no case like this one, with such a species on this sort of substrate, so these values' errors may be larger. A transition metal's own line in a compound is less sure: r²SCAN missed 6 measured shifts of Ti, Cr, Fe and Co between gases by 0.45 eV on average, or 18% (HSE06 by 0.30 eV). The scale of Hf is set in a metallic crystal, and carries over to other materials less well. On such scales r²SCAN's binding energies of gases were off from measurements by -0.1 to +0.1 eV for Sn, -1.2 to -0.3 eV for Ti, -1.1 to -0.3 eV for Cr, +0.3 to +0.4 eV for Fe and +0.2 to +0.9 eV for Co (at most 0.3%), and no other element was tested. A distance between such a line and another element's has that error too, and shifts between like compounds should be surer. On the molecules by which we chose the PAW files, r²SCAN's shifts differed on average from those of all-electron PySCF, whose whole core relaxes, by 0.18 eV for Si (7%; 6 molecules; 0.11 eV in the final-state part alone), 0.09 eV for Cl (3%; 7 molecules; 0.03 eV in the final-state part alone), 0.05 eV for C (1%; 10 molecules; 0.03 eV in the final-state part alone), 0.04 eV for Hf (2%; 3 molecules; 0.25 eV in the final-state part alone) and 0.03 eV for O (2%; 8 molecules; 0.05 eV in the final-state part alone). In tests on a few insulators and semiconductors, a line moved by 0.03 eV on average and 0.16 at most with the holes twice as far apart, at the same coverage (21 holes, in PBEsol); by 0.03 eV on average and 0.10 at most with a thicker slab (9 holes, in PBEsol); by 0.01 eV on average and 0.08 at most with a finer k-mesh (15 holes, in PBEsol); by 0.03 eV on average and 0.13 at most with a cutoff of 600 eV and exact projectors (9 holes, in r²SCAN). Between our thin slabs of one compound, the distance of the substrate's own lines from each other varies by up to about 0.4 eV (0.7 in SrTiO₃). No shift of a surface species from a free molecule was checked against measurements, and such a one also has the error of the face's vacuum level. The lines are for this coverage, and include the field of the species in the other cells. In three PBEsol tests outside metals, a quarter of the coverage moved a line by 0.14 to 0.37 eV, or 14 to 27% of the species' change to the vacuum level. A line also depends on its structure: bonds 0.02 Å shorter moved one molecule's Hf 4f by 0.22 eV.", "substrate": {"about": "Its own lines are of a hole on one atom near the clean slab's middle, which is only 5 Å under its outermost atoms, moved by their initial-state shifts to the mean of that element's atoms there.", "binding_energy_eV": {"Hf 4f7/2": {"r²SCAN": 21.33, "HSE06": 21.31, "PBEsol": 20.97}, "O 1s": {"r²SCAN": 535.2, "HSE06": 535.2, "PBEsol": 535.35}}, "standard_deviation_of_those_atoms'_levels_in_r²SCAN_eV": {"Hf": 0.05, "O": 0.21}, "electronic_permittivity_in_the_slab's_middle_in_r²SCAN": 4.5, "change_of_the_vacuum_level_from_the_clean_face's_in_r²SCAN_eV": 0.06}, "lines": [{"line": "Si 2p3/2", "atom": "Si1", "which_is": "Si in SiMeCl3, bonded to C and 3 Cl, and to O of the surface", "atoms_like_it_with_itself": 1, "bond_lengths_ang": {"C": [1.85], "Cl": [2.14, 2.25, 2.3], "surface O": [1.71]}, "height_over_the_clean_face's_outermost_heavy_atom_ang": 1.5, "binding_energy_eV": {"r²SCAN": 108.15, "HSE06": 108.26, "PBEsol": 107.94}, "shifts": [{"from": "free SiMeCl3's Si bonded to C and 3 Cl", "eV": {"r²SCAN": -1.01, "HSE06": -0.96, "PBEsol": -1.07}, "initial-state_part_in_r²SCAN_eV": 0.2, "final-state_part_in_r²SCAN_eV": -1.21}], "in_r²SCAN": {"bader_charge_without_and_with_the_hole_e": [2.88, 2.14], "species'_gain_of_bader_electrons_with_the_hole": 0.28, "correction_for_the_hole's_images_already_included_eV": 2.79}}, {"line": "Cl 2p3/2", "atom": "Cl2", "which_is": "Cl in SiMeCl3, bonded to Si, and to Hf of the surface", "atoms_like_it_with_itself": 1, "bond_lengths_ang": {"Si": [2.3], "surface Hf": [2.69]}, "height_over_the_clean_face's_outermost_heavy_atom_ang": 0.8, "binding_energy_eV": {"r²SCAN": 204.03, "HSE06": 204.02, "PBEsol": 204.03}, "shifts": [{"from": "free SiMeCl3's Cl bonded to Si", "eV": {"r²SCAN": -2.26, "HSE06": -2.26, "PBEsol": -2.23}, "initial-state_part_in_r²SCAN_eV": -0.74, "final-state_part_in_r²SCAN_eV": -1.52}], "in_r²SCAN": {"bader_charge_without_and_with_the_hole_e": [-0.73, -0.01], "species'_gain_of_bader_electrons_with_the_hole": 0.16, "correction_for_the_hole's_images_already_included_eV": 2.68}}, {"line": "Cl 2p3/2", "atom": "Cl3", "which_is": "Cl in SiMeCl3, bonded to Si, and to Hf of the surface", "atoms_like_it_with_itself": 1, "bond_lengths_ang": {"Si": [2.14], "surface Hf": [2.96]}, "height_over_the_clean_face's_outermost_heavy_atom_ang": 1.3, "binding_energy_eV": {"r²SCAN": 204.93, "HSE06": 204.95, "PBEsol": 204.88}, "shifts": [{"from": "free SiMeCl3's Cl bonded to Si", "eV": {"r²SCAN": -1.34, "HSE06": -1.33, "PBEsol": -1.38}, "initial-state_part_in_r²SCAN_eV": 0.08, "final-state_part_in_r²SCAN_eV": -1.42}], "in_r²SCAN": {"bader_charge_without_and_with_the_hole_e": [-0.74, -0.01], "species'_gain_of_bader_electrons_with_the_hole": 0.15, "correction_for_the_hole's_images_already_included_eV": 2.75}}, {"line": "C 1s", "atom": "C4", "which_is": "C in SiMeCl3, bonded to 3 H and Si", "atoms_like_it_with_itself": 1, "bond_lengths_ang": {"H": [1.09, 1.09, 1.09], "Si": [1.85]}, "height_over_the_clean_face's_outermost_heavy_atom_ang": 3.2, "binding_energy_eV": {"r²SCAN": 289.53, "HSE06": 289.58, "PBEsol": 289.55}, "shifts": [{"from": "free SiMeCl3's C bonded to 3 H and Si", "eV": {"r²SCAN": -1.37, "HSE06": -1.35, "PBEsol": -1.38}, "initial-state_part_in_r²SCAN_eV": -0.36, "final-state_part_in_r²SCAN_eV": -1.01}], "in_r²SCAN": {"bader_charge_without_and_with_the_hole_e": [-0.78, -1.43], "species'_gain_of_bader_electrons_with_the_hole": 0.13, "correction_for_the_hole's_images_already_included_eV": 3.02}}, {"line": "Cl 2p3/2", "atom": "Cl5", "which_is": "Cl in SiMeCl3, bonded to Si", "atoms_like_it_with_itself": 1, "bond_lengths_ang": {"Si": [2.25]}, "hydrogen_bonds": ["accepted from O, 2.21 Å from the H"], "height_over_the_clean_face's_outermost_heavy_atom_ang": 2.0, "binding_energy_eV": {"r²SCAN": 204.05, "HSE06": 204.05, "PBEsol": 204.07}, "shifts": [{"from": "free SiMeCl3's Cl bonded to Si", "eV": {"r²SCAN": -2.23, "HSE06": -2.22, "PBEsol": -2.19}, "initial-state_part_in_r²SCAN_eV": -0.96, "final-state_part_in_r²SCAN_eV": -1.27}], "in_r²SCAN": {"bader_charge_without_and_with_the_hole_e": [-0.76, 0.01], "species'_gain_of_bader_electrons_with_the_hole": 0.14, "correction_for_the_hole's_images_already_included_eV": 2.84}}, {"line": "Hf 4f7/2", "atom": "Hf6", "which_is": "surface Hf bonded to 6 O, and to Cl of the species", "atoms_like_it_with_itself": 2, "bond_lengths_ang": {"O": [2.04, 2.11, 2.12, 2.14, 2.17, 2.26], "species Cl": [2.69]}, "height_over_the_clean_face's_outermost_heavy_atom_ang": -1.8, "binding_energy_eV": {"r²SCAN": 21.39, "HSE06": 21.38, "PBEsol": 21.02}, "shifts": [{"from": "the substrate's own line", "eV": {"r²SCAN": 0.07, "HSE06": 0.07, "PBEsol": 0.05}, "initial-state_part_in_r²SCAN_eV": 0.05, "final-state_part_in_r²SCAN_eV": 0.02}], "in_r²SCAN": {"bader_charge_without_and_with_the_hole_e": [2.64, 2.77], "range_of_the_like_atoms'_initial-state_shifts_from_this_one_eV": [0.0, 0.23], "correction_for_the_hole's_images_already_included_eV": 2.36}}, {"line": "O 1s", "atom": "O7", "which_is": "surface O bonded to H and Hf, and to Si of the species", "atoms_like_it_with_itself": 1, "bond_lengths_ang": {"H": [0.97], "Hf": [2.31], "species Si": [1.71]}, "height_over_the_clean_face's_outermost_heavy_atom_ang": 0.3, "binding_energy_eV": {"r²SCAN": 538.21, "HSE06": 538.21, "PBEsol": 538.12}, "shifts": [{"from": "the substrate's own line", "eV": {"r²SCAN": 3.0, "HSE06": 3.01, "PBEsol": 2.77}, "initial-state_part_in_r²SCAN_eV": 1.8, "final-state_part_in_r²SCAN_eV": 1.2}], "in_r²SCAN": {"bader_charge_without_and_with_the_hole_e": [-1.47, -0.92], "correction_for_the_hole's_images_already_included_eV": 2.64}}], "agreement_of_the_functionals": {"shifts_whose_sign_they_agree_on": 6, "shifts_whose_sign_they_disagree_on": 0, "other_shifts_within_0.1_eV_of_zero_in_one_or_more": 1, "their_mean_span": "0.07 eV, or 5% of the shifts' mean size"}, "clean_face's_top_atoms'_binding_energies_in_r²SCAN_eV": ["O bonded to H and Hf, 0.0 Å deep: 535.96", "Hf bonded to 7 O, 1.9 Å deep: 21.28", "Hf bonded to 7 O, 2.2 Å deep: 21.59", "O bonded to H and 2 Hf, 0.6 Å deep: 536.22", "O bonded to 3 Hf, 1.3 Å deep: 534.75", "O bonded to 3 Hf, 1.2 Å deep: 535.15", "Hf bonded to 6 O, 1.9 Å deep: 21.52", "O bonded to 4 Hf, 2.8 Å deep: 535.51", "O bonded to 3 Hf, 2.0 Å deep: 534.75", "O bonded to 3 Hf, 1.7 Å deep: 535.11", "O bonded to 3 Hf, 3.2 Å deep: 535.19"], "structure": {"about": "In Å, with z along the outward normal. The atoms with lines are numbered, and the rest of the species and the slab's nearest atoms follow.", "cell_ang": [[11.87, 0.0, 0.0], [-4.945, 11.033, 0.0], [0.0, 0.0, 25.0]], "atoms": ["Si1 0.00 0.00 0.00", "Cl2 -1.21 1.82 -0.72", "Cl3 -1.78 -1.18 -0.22", "C4 0.24 0.72 1.69", "Cl5 1.21 -1.84 0.46", "Hf6 -1.81 1.68 -3.34", "O7 1.11 0.34 -1.26", "H 1.30 0.98 1.79", "H 0.02 -0.04 2.44", "H -0.36 1.61 1.86", "H 1.95 -0.11 -1.08", "O -1.75 1.40 -5.36", "O -3.05 0.09 -2.73", "O 0.23 2.25 -3.42", "O -2.23 3.73 -2.90", "O -0.64 -0.15 -3.33", "H 0.14 -2.63 -1.31", "O -3.87 2.10 -4.15", "Hf 1.30 0.42 -3.56", "O 3.27 0.02 -2.77", "O -0.19 -2.64 -2.22", "Hf -1.93 -1.76 -3.12", "H -3.78 3.38 -0.98", "Hf -3.51 2.23 -6.24", "Hf -4.82 0.12 -3.74", "Hf -4.30 4.05 -3.46", "O 1.75 -1.56 -4.18"]}, "run_times": ["the ground state of a slab in VASP, in PBEsol and then r²SCAN and then HSE06, with its answer to a field (134 atoms): 2,935 s on 16 vCPUs (Intel Xeon).", "a core hole of a slab in VASP, in PBEsol and then r²SCAN and then HSE06, 7 runs (134 atoms): 1,964 to 2,727 s each on 16 vCPUs (AMD EPYC, Intel Xeon)."]}